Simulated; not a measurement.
{"material": "amorphous Ge₃₀Se₄₈Te₂₂", "nominal_atomic_percent": {"Ge": 30.0, "Se": 48.0, "Te": 22.0}, "how_its_cells_were_made": "A learned potential (a NEP) cooled 6 melts of about 100 atoms (starting temperature 1200 K) at 0.7 K/ps, under 0.3 GPa, and another, PET-MAD, annealed them. VASP, in r²SCAN+rVV10 without spin, then relaxed each glass's atoms and volume at 0 K. The melts were cooled under a load, which was chosen to bring six trial glasses near their measured densities. So fast a quench leaves more disorder than a real glass has, and the composition may really crystallise or unmix.", "cell": "Number 3 of 6. One cell's values scatter about the glass's.", "atoms_in_the_cell": {"Ge": 30, "Se": 48, "Te": 22}, "structure": {"method": "A learned potential's quench, last relaxed in r²SCAN+rVV10 by our DFT code.", "cubic_cell_side_angstrom": 14.641, "positions_angstrom": {"Ge": [[10.11, 10.46, 0.22], [11.41, 7.43, 13.92], [8.6, 7.5, 1.5], [11.69, 10.19, 5.68], [4.93, 11.45, 7.94], [8.69, 1.28, 1.11], [4.04, 9.33, 5.9], [14.26, 2.44, 1.7], [11.68, 11.42, 9.44], [0.39, 0.18, 3.57], [9.38, 7.36, 5.17], [9.59, 12.78, 14.25], [10.52, 6.48, 10.59], [9.28, 0.42, 12.33], [3.35, 6.99, 0.85], [5.84, 7.91, 13.91], [8.49, 13.09, 9.46], [1.54, 12.31, 6.45], [0.69, 9.05, 6.15], [13.58, 5.4, 12.5], [8.89, 1.84, 5.02], [5.64, 1.02, 3.41], [12.62, 4.02, 9.39], [1.11, 3.09, 8.27], [10.92, 13.63, 6.76], [9.56, 4.98, 7.13], [0.5, 2.08, 11.1], [2.23, 5.97, 6.0], [6.87, 3.94, 2.2], [1.0, 5.75, 2.39]], "Se": [[13.14, 10.58, 11.07], [7.68, 6.39, 14.25], [3.13, 4.86, 1.87], [7.84, 3.63, 6.2], [3.65, 9.43, 8.27], [1.4, 4.19, 10.37], [0.53, 14.43, 5.91], [13.05, 6.27, 10.06], [0.64, 12.96, 2.06], [9.58, 13.85, 1.76], [9.36, 2.37, 13.72], [0.1, 10.88, 7.65], [1.33, 7.97, 1.63], [4.01, 7.17, 4.89], [12.33, 13.58, 8.68], [9.62, 11.44, 10.66], [13.66, 7.72, 13.49], [5.1, 8.43, 1.48], [5.52, 3.28, 4.14], [11.08, 9.7, 7.91], [9.32, 2.93, 2.8], [6.31, 1.49, 1.05], [10.96, 5.32, 12.85], [13.82, 4.74, 1.25], [10.93, 7.05, 1.58], [8.3, 7.01, 7.28], [11.79, 12.46, 4.89], [8.71, 12.85, 7.14], [12.74, 2.46, 11.19], [7.62, 13.56, 13.14], [3.35, 13.22, 7.72], [10.18, 4.16, 9.38], [7.48, 0.03, 4.63], [13.31, 8.76, 4.77], [9.71, 9.57, 4.48], [11.24, 13.8, 12.85], [10.88, 1.35, 6.26], [10.04, 9.08, 12.92], [0.32, 5.58, 4.62], [13.48, 1.42, 14.4], [13.02, 1.46, 3.48], [3.94, 6.63, 13.22], [0.96, 0.87, 9.09], [1.79, 1.88, 2.55], [13.57, 3.52, 7.29], [9.06, 0.73, 10.0], [8.13, 9.85, 1.42], [7.71, 6.63, 3.55]], "Te": [[6.07, 10.02, 12.38], [3.91, 13.63, 3.95], [2.42, 10.79, 14.22], [3.75, 0.23, 11.63], [4.36, 12.79, 14.53], [5.99, 12.67, 10.0], [2.33, 11.16, 11.51], [0.01, 12.61, 11.47], [11.47, 5.85, 5.62], [6.36, 10.56, 5.93], [7.36, 8.72, 10.28], [1.52, 0.95, 13.2], [2.42, 10.91, 4.39], [1.12, 7.06, 8.01], [13.14, 13.26, 0.74], [5.53, 12.17, 2.29], [3.03, 3.51, 6.58], [5.59, 2.24, 11.95], [12.28, 10.55, 1.55], [6.85, 6.09, 10.72], [6.24, 2.78, 9.35], [4.98, 5.15, 8.78]]}}, "density": {"method": "The volume that VASP's r²SCAN+rVV10 gave after the learned potential's quench.", "known_error": "It was about 4% under the measured density in 32 chalcogenide glasses and films.", "g_per_cm3": 4.64}, "thermal_conductivity": {"method": "Calculated by the harmonic theory of Allen and Feldman, in r²SCAN+rVV10 without spin, by our plane-wave PAW DFT code. That relaxed the cell's atoms again at its volume, to 0.003 eV/Å, and found its force constants by perturbation theory, at 300 eV and Γ. They were interpolated to 4×4×4 wavevectors, with the long-ranged forces of the Born charges. A mode's diffusivity sums its couplings to the others by the heat flux, and we gave that sum's delta function a Gaussian's standard deviation of 0.37 meV, which is four spacings of the lower half of the modes. The modes have Bose–Einstein statistics, and the structure is frozen at every temperature. Anharmonicity, the long free paths of sound waves, any electrons' heat and a film's interfaces are left out.", "known_error": "It usually reads low, and it failed its check on changes. For about 35 chalcogenide glasses and films at room temperature, it gave a median of about 0.75 of the measured value, and 0.6 to 1.15 for eight in ten. Most bulk selenides read about 0.7, as did Ge₂Sb₂Te₅, the best-measured film, while one laboratory's films and two Te-rich glasses mostly read high. It followed the changes among bulk Ge–Ga–Se glasses, but among like tellurides it did worse than assuming none. Other temperatures are unchecked, and many such glasses soften or crystallise below 600 K.", "at_300_k_w_per_m_k": 0.132, "along_x_y_and_z_at_300_k_w_per_m_k": [0.129, 0.132, 0.136], "by_temperature_w_per_m_k": {"100 K": 0.119, "150 K": 0.126, "200 K": 0.129, "250 K": 0.131, "300 K": 0.132, "400 K": 0.133, "500 K": 0.133, "600 K": 0.134}}, "dielectric_response": {"method": "Perturbation theory in r²SCAN+rVV10 by our DFT code, on one shifted k-point, with the ions' part from the harmonic modes at Γ. One soft mode can dominate that part in a cell.", "known_error": "These weren't checked against measurements, and defect levels in a quenched cell's gap can inflate them. In 99 chalcogenide cells the electronic constant was a median 6% above that of a method in VASP, and the static one 9%. In this cell, the program warned that the k-points may be too few for this response.", "electronic_dielectric_constant": 8.6, "static_dielectric_constant": 14.9, "mean_born_charges_e": {"Ge": 2.36, "Se": -1.45, "Te": -0.07}}, "run_times": ["r²SCAN+rVV10 relaxation, perturbation theory with a field and Allen–Feldman sums in our DFT code (100 atoms): 891 s on 16 vCPUs (AMD EPYC)."]}